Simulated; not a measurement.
{"formula": "CaMgAu2Ga2", "space_group": "P-3m1", "property": "electric field gradients and quadrupole couplings", "method": {"name": "r²SCAN", "program": "dft", "known_error": "These runs use's own PAW data, which differ from the ground state's."}, "notes": ["The gradients are for atoms at rest. Vzz is the tensor's principal value of largest size. A coupling is the size of eQVzz/h, for the isotope's tabulated quadrupole moment Q (Stone, IAEA, INDC(NDS)-0833, 2021).", "Spin–orbit coupling is left out, which can move the gradients at and beside Au. In our tests it moved some heavy elements' by next to nothing, and Bi's in Bi₂Se₃ by over half."], "caution": "Some of these results are doubtful; see the notes after them.", "structure": {"cell": {"a": 4.431, "c": 7.075}, "sites": [["Ca", "1a", 0, 0, 0], ["Mg", "1b", 0, 0, 0.5], ["Au", "2d", "1/3", "2/3", 0.2976], ["Ga", "2d", "1/3", "2/3", 0.7128]], "relaxed_in": "r²SCAN", "starting_structure": "a calculated one from the Alexandria database"}, "values": {"sites": {"Ca": {"Vzz_1e21_V_per_m2": -0.87, "asymmetry": 0.0, "isotope": "43Ca", "quadrupole_coupling_size_MHz": 0.862, "highest_NQR_line_MHz": 0.185}, "Mg": {"Vzz_1e21_V_per_m2": 0.55, "asymmetry": 0.0, "isotope": "25Mg", "quadrupole_coupling_size_MHz": 2.65, "highest_NQR_line_MHz": 0.795}, "Au": {"Vzz_1e21_V_per_m2": 20.5, "asymmetry": 0.0, "Vzz_axis": "along c", "isotope": "197Au", "quadrupole_coupling_size_MHz": 271, "highest_NQR_line_MHz": 135}, "Ga": {"Vzz_1e21_V_per_m2": 10.1, "asymmetry": 0.0, "isotope": "69Ga", "quadrupole_coupling_size_MHz": 41.7, "highest_NQR_line_MHz": 20.9}}}, "ground_state": {"method": "r²SCAN", "program": "dft", "energy_above_hull_meV_per_atom": 1, "magnetic_order": "none"}, "notes_on_the_results": {"notes": ["By Löwdin's projections in the DFT code, Au's d orbitals hold 9.62 electrons, and dxy + dx²−y² − (dxz + dyz)/2 − dz² is −0.05, with z along the axis of Vzz. These counts move charge from anions to cations, so they compare only between sites with like neighbours, and to about 0.03 electron. A positive imbalance makes Vzz more positive, but uneven p orbitals, which aren't counted, often outweigh it.", "The gradient at Au is less sure than the known error says. Those of linear gold(I) were 11 to 38% too small, and those of square-planar gold(III) up to 1.9 mm/s off, most of all where the measured one is near zero.", "At Ca, Mg and Ga, a coarser mesh of k-points may change the gradient by up to a quarter, or by 0.04 × 10²¹ V/m² where it is small."]}, "run_times": {"this_property": ["r²SCAN single point with electric field gradients (6 atoms, 3,600 k-points): 73 s on 4 vCPUs (Intel Xeon).", "r²SCAN single point with electric field gradients on a coarser k-mesh as a check (6 atoms, 1,764 k-points): 28 s on 4 vCPUs (Intel Xeon).", "r²SCAN single point (6 atoms, 847 k-points): 18 s on 4 vCPUs (AMD EPYC).", "Together these used 7.9 vCPU-minutes."]}}